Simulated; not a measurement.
{"formula": "Pd3P2S8", "space_group": "P-3m1", "property": "relaxed structure and ground state", "method": {"name": "vdW-DF3-opt2", "program": "VASP 6.6.1", "in_general": "The crystal is relaxed with density functional theory in VASP, a plane-wave PAW code, using vdW-DF3-opt2, a nonlocal van der Waals functional, with spin. DFT starts from a learned potential's guess (PET-MAD or PET-OMat) where that lies near the starting structure, and from the starting structure too where the guess goes far. A few collinear magnetic orders are tried wherever a moment survives, and the relaxation keeps the starting symmetry unless such an order lowers it. All this is at 0 K, for perfectly ordered crystals, without zero-point energy, spin–orbit coupling or a Hubbard U. VASP gives the energies, forces and stresses, and our own optimiser moves the atoms and the cell, with the stress corrected for the finite cutoff."}, "structure": {"cell": {"a": 6.834, "c": 7.297}, "sites": [["Pd", "3e", 0.5, 0, 0], ["P", "2d", "1/3", "2/3", 0.3362], ["S", "2d", "1/3", "2/3", 0.6], ["S", "6i", 0.1776, 0.8224, 0.1878]], "relaxed_in": "vdW-DF3-opt2", "starting_structure": "a measured one from the Crystallography Open Database", "before_relaxation": {"space_group": "P-3m1", "cell": {"a": 6.836, "c": 7.239}, "sites": [["Pd", "3e", 0.5, 0, 0], ["P", "2d", "1/3", "2/3", 0.3], ["S", "2d", "1/3", "2/3", 0.58], ["S", "6i", 0.174, 0.826, 0.177]]}}, "values": {"volume_Å3_per_atom": 22.7, "density_g_per_cm3": 3.59, "formation_energy_eV_per_atom": -0.322, "band_gap_eV": 1.41, "least_direct_gap_eV": 1.56, "magnetic_order": "none"}, "measured": ["Measured at an unlisted temperature: a = 6.836 Å and c = 7.239 Å (Bither et al., Journal of Solid State Chemistry 3, 300, 1971; COD 1527147). The relaxed volume is 0.7% larger. In the measured cell, the relaxed fractional coordinates put every atom within 0.27 Å of its measured place."], "notes_on_the_results": {"notes": ["Relaxed Pd₃P₂S₈: space group P-3m1, 13 atoms in the primitive cell, 22.70 Å³ per atom, 3.59 g/cm³", "Neighbours: Pd has 4 S at 2.35 Å [PdS₄ square, angles 85 to 95°]. P has 4 S (1 at 1.93 and 3 at 2.14 Å). S1 has 1 P at 1.93 Å. S2 has 1 P at 2.14 Å and 2 Pd at 2.35 Å. The shortest Pd–Pd distance is 3.42 Å.", "The strongest bonds, judged by their lengths, form layers, and the shortest contact between those is Pd–S at 3.52 Å.", "DFT ends in this structure both from the starting structure and from a learned potential's guess.", "Formation energy: −0.322 eV per atom, from fcc Pd (space group Fm-3m, ferromagnetic in vdW-DF3-opt2, unlike the real metal), black P (space group Cmce; measured enthalpies start from red P or else from white P, which lies higher) and orthorhombic S₈ (space group Fddd).", "Magnetism: no moments survive from a start with parallel spins.", "Band gap (vdW-DF3-opt2): 1.41 eV, indirect, from A to K. The least direct gap is 1.56 eV, at K."]}, "run_times": {"this_calculation": ["VASP, vdW-DF3-opt2 single point, 2 runs (13 atoms, 18 k-points, spin-polarised, light settings): 37 to 66 s each on 16 vCPUs.", "The learned potential PET-OMat, finite-difference Hessian to precondition DFT's relaxation, 3 runs (13 atoms): 7 to 10 s each on 4 vCPUs (AMD EPYC), summing to 25 s.", "VASP, vdW-DF3-opt2 relaxation, 3 runs (13 atoms): from 4.0 min (18 k-points, 6 steps) to 4.2 min (100 k-points, 3 steps) on 16 vCPUs (AMD EPYC), summing to 12 min.", "VASP, vdW-DF3-opt2 single point with band energies (13 atoms, 48 k-points, bands at 59 k-points): 3.0 min on 16 vCPUs (Intel Xeon).", "Together these used 4.5 vCPU-hours."]}}